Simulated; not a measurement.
{"formula": "ErBi2O4I", "space_group": "P4/mmm", "property": "dielectric response", "method": {"name": "r²SCAN perturbation theory, at 0 K", "program": "our DFT code", "known_error": "In our tests of r²SCAN on salts of Pb or Bi, without spin–orbit coupling, the static permittivity was typically 17% from the measured one and up to 68% (12 crystals), and no electronic permittivity under 10 was compared with a measurement, but no tested crystal had 4f in the core."}, "notes": ["The indices and the reflectance, at normal incidence, hold well below the gap and above the vibrations, and the polarisability is by Clausius and Mossotti's relation. A single permittivity is a mean over directions, and the single index and the reflectance follow from the mean electronic permittivity. The principal indices are listed lowest first, and the birefringence is their spread.", "Tensors have x along a and y in the plane of a and b, and a Born tensor is that of the atom at its site's listed position, with a row for each direction of the field.", "The listed frequencies are harmonic, at Γ and transverse, with each degenerate set given once. Stability away from Γ wasn't calculated.", "The remaining notes are on the crystal's structure and ground state.", "Er is calculated as trivalent, with its 4f electrons held in the core, so their moment and levels are left out. Its PAW file is pslibrary's, regenerated with an added f projector that was set by agreement with VASP.", "The gap in r²SCAN is typically 20 to 30% too narrow, by our tests.", "With spin–orbit coupling a gap in r²SCAN is usually too narrow, so it needn't be nearer the real one than the gap without.", "The ground state's values with spin–orbit coupling are our DFT code's without it, plus the changes that VASP finds in r²SCAN, since our DFT code can't add it with our PAW files that hold 4f electrons in the core."], "caution": "The crystal's structure or ground state is in some doubt; see the notes after the results.", "structure": {"cell": {"a": 3.889, "c": 9.667}, "sites": [["Er", "1a", 0, 0, 0], ["Bi", "2h", 0.5, 0.5, 0.2532], ["O", "4i", 0, 0.5, 0.1394], ["I", "1b", 0, 0, 0.5]], "relaxed_in": "r²SCAN", "starting_structure": "a measured one from the Crystallography Open Database"}, "values": {"static_permittivity": 24.3, "electronic_permittivity": 5.93, "ionic_permittivity": 18.4, "refractive_index": 2.43, "principal_refractive_indices": [2.317, 2.492, 2.492], "birefringence": 0.174, "reflectance_below_the_gap": 0.175, "electronic_polarisability_Å3_per_formula_unit": 21.7, "static_permittivity_tensor": [[27.5, 0, 0], [0, 27.5, 0], [0, 0, 17.9]], "electronic_permittivity_tensor": [[6.21, 0, 0], [0, 6.21, 0], [0, 0, 5.37]], "born_charges_e": [{"site": "Er", "mean": 4.34, "tensor": [[3.69, 0, 0], [0, 3.69, 0], [0, 0, 5.63]]}, {"site": "Bi", "mean": 4.47, "tensor": [[5.2, 0, 0], [0, 5.2, 0], [0, 0, 3.01]]}, {"site": "O", "mean": -2.86, "tensor": [[-3.97, 0, 0], [0, -2.19, 0], [0, 0, -2.43]]}, {"site": "I", "mean": -1.83, "tensor": [[-1.78, 0, 0], [0, -1.78, 0], [0, 0, -1.92]]}], "infrared_active_frequencies_cm-1": [58, 67, 103, 188, 258, 400, 457], "permittivity_that_each_adds": [5.17, 2.97, 0.48, 0.06, 8.03, 1.15, 0.49], "other_optical_frequencies_cm-1": [58, 124, 265, 301, 439, 456, 544], "highest_polar_longitudinal_frequency_cm-1": 526}, "ground_state": {"method": "r²SCAN", "program": "our DFT code", "energy_above_hull_meV_per_atom": 0, "magnetic_order_without_4f_moments": "none"}, "notes_on_the_results": {"notes": ["Of the 18.4 that the ions add to the mean permittivity, 8.03 comes from the vibration at 257 cm⁻¹ (kinetic energy 91% O), 5.17 from that at 58 cm⁻¹ (83% I and 13% Bi) and 2.97 from that at 67 cm⁻¹ (81% I and 11% Er). The polar vibrations' mean frequency, weighted by what each adds and taken over inverse squares, is 88 cm⁻¹.", "The lowest optical vibration's kinetic energy is 83% I and 13% Bi, and the highest one's 96% O.", "The structure's symmetry forbids piezoelectricity.", "The remaining notes are on the crystal's structure and ground state.", "The ground state's band edges weren't searched for again with spin–orbit coupling, so its gap with that may be too wide."]}, "run_times": {"this_property": ["Our DFT code, r²SCAN DFPT Γ-point phonons, permittivity and Born charges with their ground state (8 atoms, 100 k-points, 400-point k-mesh for the field's response in a reduced basis, 864-point k-mesh for the sum of the electric susceptibility): 94 s on 16 vCPUs (AMD EPYC)."]}}